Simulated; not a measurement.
{"material": "amorphous Zr₄₆Y₂₂Hf₂₁Si₁₁ oxide", "family": "amorphous high-κ oxides", "design": {"base": "Zr", "second": "Hf", "second_percent": 21, "third": "Y", "third_percent": 22, "fourth": "Si", "fourth_percent": 11, "nitrogen": 0}, "nominal_atomic_percent": {"Hf": 7.27, "O": 65.4, "Si": 3.81, "Y": 7.61, "Zr": 15.92}, "method": "One cell of this glass, which learned potentials quenched from the melt and DFT then relaxed. One cell's values scatter about the glass's. Springs kept the hot anions from pairing. So fast a quench leaves more disorder than a real glass has, and the composition may really crystallise or unmix. VASP then calculated the cells in r²SCAN+rVV10 at one k-point, without spin. A cell counts as relaxed if no force is over 0.15 eV/Å. A learned potential proposes how the ions follow a strain or a field, and directions in which it slides are pinned. That can leave one cell's modulus a fifth too high. The moduli are Voigt's averages, an upper bound. Neighbours are counted within 1.32 times the cation's usual distance to its three nearest anions, and their means are over the cations. The mean bond length averages each kind of bond's median. The formation energy is from the elements' crystals and molecules, whose runs had their own cutoff and k-meshes, with no correction. The electrons' responses are plain r²SCAN's. The spectrum is of independent electrons on a finer mesh, with the empty bands raised by HSE06's shift. Tauc's line is fitted where α is 30,000 to 200,000 per cm, and no gap is given where it ends well below the cells' lowest transitions. The index is at 633 nm, from ε∞ in a finite field, with that spectrum's dispersion.", "check_against_measurements": {"summary": "Against measurements on dense films and bulk glasses of oxides and oxynitrides, this method's mean error, and its root-mean-square error in a change, were: density 1% low and 5% (45 cases); Young's modulus 18% low and 21% (29 cases); index 1% high and 3% (34 cases); dielectric constant κ 3% low and 37% (76 cases); Tauc gap 13% low and 23% (31 cases, and 1 with no value). Over amorphous materials of all sorts, they were 1% high and 2% for 50 bond lengths, and 1% high and 13% for 53 coordination numbers. No formation energy or thermal conductivity was compared.", "properties": {"density": {"bar": "met", "least_change_taken_as_resolved": "12%"}, "Young's modulus": {"bar": "missed, with an error in a change of 21% (23% among films), against a bar of 11% and 64% for predicting no change", "least_change_taken_as_resolved": "26%"}, "refractive index": {"bar": "missed, with an error in a change of 4.1% among films, against a bar of 3.5% and 19% for predicting no change", "least_change_taken_as_resolved": "7%"}, "dielectric constant κ": {"bar": "missed, with an error in a change of 37% (45% among films), against a bar of 15% and 90% for predicting no change", "least_change_taken_as_resolved": "57%"}, "Tauc gap": {"bar": "missed, with an error in a change of 23%, against a bar of 9% and 39% for predicting no change", "least_change_taken_as_resolved": "26%"}, "mean bond length": {"bar": "missed, with an error in a change of 2.7% among films, against a bar of 2% and 22% for predicting no change", "least_change_taken_as_resolved": "4%"}, "mean coordination number": {"bar": "missed, with an error in a change of 13% (15% among films), against a bar of 10% and 69% for predicting no change", "least_change_taken_as_resolved": "17%"}}}, "known_limit": "In the comparison with measurements, five of nine films with much La or Zr had a calculated κ of 1.6 to 1.8 times the measured one, though two of LaLuO₃ had a third too little. So a rise in κ that comes from adding either may not be real.", "atoms_in_the_cell": {"Hf": 8, "O": 65, "Si": 4, "Y": 6, "Zr": 16}, "density_g_per_cm3": 6.286, "youngs_modulus_gpa": 140.506, "mean_coordination": 6.382, "mean_bond_length_angstrom": 2.144, "formation_energy_ev_per_atom": -3.668, "bulk_modulus_gpa": 128.873, "shear_modulus_gpa": 53.291, "failures": [], "structure_from_the_learned_potential": {"cubic_cell_side_angstrom": 10.649, "positions_angstrom": {"Hf": [[0.66, 0.451, 5.329], [4.249, 6.06, 6.62], [9.948, 5.957, 9.135], [8.887, 9.234, 3.441], [3.462, 1.188, 4.433], [5.569, 9.804, 9.836], [0.444, 0.084, 0.482], [8.798, 4.997, 4.582]], "O": [[0.779, 9.509, 6.701], [4.534, 8.175, 10.338], [9.542, 10.042, 1.519], [6.935, 2.533, 0.827], [6.393, 10.181, 1.107], [2.768, 0.482, 6.349], [2.568, 6.812, 1.951], [9.748, 0.365, 4.195], [4.807, 2.022, 7.955], [7.914, 1.116, 6.173], [3.609, 2.958, 2.838], [1.859, 1.409, 10.097], [8.301, 6.25, 7.988], [1.827, 9.266, 0.954], [7.574, 6.448, 4.999], [10.574, 7.937, 3.303], [10.637, 7.491, 7.785], [9.596, 0.983, 10.022], [3.202, 7.561, 7.512], [3.38, 9.952, 8.648], [7.379, 3.699, 3.683], [10.488, 5.785, 5.364], [5.865, 9.444, 7.758], [1.523, 2.104, 4.567], [6.194, 4.469, 9.519], [7.688, 0.48, 2.948], [7.058, 8.179, 10.123], [3.768, 0.275, 2.528], [7.165, 6.036, 0.744], [8.673, 4.017, 6.342], [9.288, 4.571, 10.465], [2.248, 5.241, 6.062], [4.057, 5.6, 4.407], [0.32, 4.483, 8.309], [1.251, 1.323, 1.905], [9.346, 2.433, 1.85], [9.481, 7.296, 0.18], [4.563, 10.195, 4.932], [9.544, 5.018, 2.596], [7.561, 2.791, 8.42], [7.08, 0.618, 9.52], [5.826, 4.567, 5.988], [3.897, 4.478, 7.926], [5.371, 5.016, 2.427], [1.121, 6.298, 10.095], [0.687, 9.679, 9.216], [8.927, 9.604, 7.94], [6.972, 9.061, 4.288], [4.675, 8.5, 2.732], [9.907, 3.077, 4.434], [2.226, 7.371, 4.524], [9.249, 8.608, 5.407], [0.006, 1.358, 7.173], [3.901, 2.896, 5.59], [5.655, 1.678, 4.021], [1.53, 4.038, 1.095], [4.599, 0.846, 10.483], [5.794, 6.465, 7.951], [5.174, 7.685, 5.735], [1.857, 10.032, 4.136], [3.735, 5.762, 10.456], [1.638, 4.873, 3.426], [7.824, 7.945, 2.196], [3.996, 3.308, 0.173], [2.25, 2.689, 7.694]], "Si": [[2.423, 5.731, 4.532], [3.799, 3.01, 7.21], [10.44, 9.077, 7.964], [7.947, 7.494, 0.651]], "Y": [[0.386, 6.373, 1.646], [0.498, 3.692, 6.354], [2.506, 7.984, 9.712], [5.954, 7.049, 3.649], [2.156, 4.278, 9.533], [7.365, 8.092, 6.644]], "Zr": [[8.601, 1.115, 8.074], [0.484, 3.021, 2.715], [3.445, 4.905, 1.711], [0.327, 7.676, 5.404], [2.704, 8.762, 2.749], [8.189, 1.825, 4.396], [3.23, 1.671, 1.071], [1.93, 0.65, 8.217], [8.143, 4.133, 1.278], [5.803, 2.475, 9.702], [4.157, 9.308, 6.738], [7.148, 4.632, 7.565], [5.315, 3.706, 4.09], [8.058, 0.779, 0.838], [5.617, 6.399, 9.955], [5.78, 10.297, 3.136]]}}, "structure_relaxed_by_dft": {"cubic_cell_side_angstrom": 10.65, "positions_angstrom": {"Hf": [[0.659, 0.453, 5.337], [4.244, 6.061, 6.6], [9.948, 5.95, 9.15], [8.892, 9.241, 3.441], [3.46, 1.194, 4.437], [5.56, 9.816, 9.834], [0.444, 0.083, 0.484], [8.805, 4.999, 4.588]], "O": [[0.777, 9.498, 6.698], [4.542, 8.179, 10.347], [9.546, 10.048, 1.522], [6.931, 2.529, 0.827], [6.388, 10.178, 1.103], [2.752, 0.491, 6.345], [2.569, 6.802, 1.961], [9.759, 0.366, 4.183], [4.796, 2.001, 7.964], [7.927, 1.112, 6.165], [3.621, 2.959, 2.843], [1.875, 1.403, 10.102], [8.301, 6.237, 8.002], [1.823, 9.26, 0.955], [7.586, 6.461, 4.997], [10.589, 7.956, 3.3], [10.639, 7.482, 7.803], [9.595, 0.984, 10.03], [3.213, 7.548, 7.525], [3.393, 9.953, 8.649], [7.389, 3.709, 3.67], [10.489, 5.786, 5.384], [5.861, 9.432, 7.755], [1.521, 2.109, 4.565], [6.209, 4.48, 9.53], [7.692, 0.465, 2.945], [7.059, 8.188, 10.111], [3.756, 0.281, 2.536], [7.156, 6.054, 0.752], [8.668, 4.01, 6.343], [9.274, 4.583, 10.494], [2.263, 5.22, 6.053], [4.043, 5.59, 4.357], [0.315, 4.477, 8.316], [1.243, 1.323, 1.905], [9.322, 2.432, 1.874], [9.485, 7.304, 0.18], [4.575, 10.215, 4.938], [9.535, 5.026, 2.606], [7.539, 2.787, 8.412], [7.073, 0.62, 9.519], [5.827, 4.588, 5.957], [3.923, 4.476, 7.917], [5.399, 5.003, 2.404], [1.12, 6.285, 10.106], [0.689, 9.685, 9.218], [8.929, 9.606, 7.944], [6.971, 9.064, 4.291], [4.667, 8.508, 2.747], [9.904, 3.083, 4.44], [2.223, 7.362, 4.532], [9.253, 8.616, 5.402], [0.013, 1.348, 7.181], [3.918, 2.89, 5.59], [5.665, 1.681, 3.997], [1.558, 4.02, 1.096], [4.601, 0.852, 10.506], [5.8, 6.463, 7.925], [5.156, 7.685, 5.715], [1.865, 10.026, 4.157], [3.737, 5.773, 10.449], [1.599, 4.865, 3.428], [7.826, 7.96, 2.195], [4.014, 3.317, 0.175], [2.253, 2.694, 7.697]], "Si": [[2.41, 5.718, 4.517], [3.803, 3.004, 7.208], [10.445, 9.072, 7.973], [7.947, 7.507, 0.648]], "Y": [[0.385, 6.371, 1.651], [0.496, 3.692, 6.359], [2.512, 7.972, 9.719], [5.968, 7.059, 3.641], [2.158, 4.267, 9.539], [7.365, 8.092, 6.643]], "Zr": [[8.6, 1.113, 8.077], [0.477, 3.02, 2.718], [3.466, 4.912, 1.704], [0.331, 7.679, 5.41], [2.694, 8.763, 2.757], [8.194, 1.823, 4.381], [3.229, 1.683, 1.08], [1.94, 0.655, 8.221], [8.105, 4.142, 1.3], [5.794, 2.484, 9.707], [4.156, 9.31, 6.732], [7.14, 4.634, 7.556], [5.323, 3.706, 4.08], [8.053, 0.776, 0.84], [5.627, 6.409, 9.938], [5.776, 10.304, 3.135]]}}, "run_times": ["melt and quench on the learned potential PET-MAD-S 1.6 (with VASP's single points, to correct its pressure), 6 runs (99 to 101 atoms): 5,598 to 6,666 s each on 4 vCPUs (AMD EPYC).", "r²SCAN+rVV10 relaxation in VASP, 6 runs (99 to 101 atoms): 246 to 522 s each on 16 vCPUs (AMD EPYC, Intel Xeon).", "r²SCAN response to a field in VASP, 4 runs (101 atoms): 1,202 to 2,773 s each on 16 vCPUs (AMD EPYC, Intel Xeon).", "r²SCAN+rVV10 force constants in VASP, 4 runs (101 atoms): 478 to 955 s each on 16 vCPUs (AMD EPYC, Intel Xeon).", "r²SCAN+rVV10 elastic constants in VASP, 6 runs (99 to 101 atoms): 704 to 1,336 s each on 16 vCPUs (AMD EPYC, Intel Xeon).", "HSE06 levels in VASP, 4 runs (101 atoms): 219 to 287 s each on 16 vCPUs (AMD EPYC).", "r²SCAN optical spectrum in VASP, 4 runs (101 atoms): 789 to 971 s each on 16 vCPUs (AMD EPYC)."]}